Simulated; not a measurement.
{"formula": "ZrPdAs", "space_group": "P-62m", "property": "relaxed structure and formation energy", "method": {"name": "r²SCAN", "program": "dft", "known_error": "On compounds other than oxides and halides in our tests, it missed measured formation enthalpies by 0.06 eV per atom and volumes by 1.6% on average. Its competing phases and elements may have used any of our builds. Put on one zero, their energies agreed within 0.13 meV per atom in nine of ten, but about one magnetic run in fifty ended in another state."}, "notes": ["A learned potential took the relaxation's first steps, and DFT finished it. No distortion of lower symmetry was looked for, except any that an order of spins or orbitals brings, so the crystal may be unstable against one.", "The hull is built from a list of measured and predicted phases of these elements, in the same method. Most of those were relaxed by a learned potential and then loosely by DFT, which in a few left the potential's cell as it was.", "In our tests the cohesive energies of 22 transition metals missed by 0.4 eV per atom on average, and a compound carries its elements' errors in proportion.", "The states at the Fermi level are averaged over about 0.1 eV.", "A label such as As1 counts that element's sites, in the structure's order."], "caution": "Some of these results are doubtful; see the notes after them.", "structure": {"cell": {"a": 6.73, "c": 3.965}, "sites": [["Zr", "3f", 0.405, 0, 0], ["Pd", "3g", 0.738, 0, 0.5], ["As", "1a", 0, 0, 0], ["As", "2d", "1/3", "2/3", 0.5]], "relaxed_in": "r²SCAN", "before_relaxation": {"source": "a calculated one from the Materials Cloud three-dimensional crystals database, as copied in the data set Massive Atomic Diversity", "space_group": "P-62m", "cell": {"a": 6.669, "c": 3.933}, "sites": [["Zr", "3f", 0.4068, 0, 0], ["Pd", "3g", 0.7404, 0, 0.5], ["As", "1a", 0, 0, 0], ["As", "2d", "1/3", "2/3", 0.5]]}}, "values": {"formation_energy_eV_per_atom": -0.975, "energy_above_hull_meV_per_atom": 56, "cohesive_energy_eV_per_atom": 5.2, "band_gap_eV": 0.0, "states_at_fermi_level_per_eV_per_atom": 0.67, "unenhanced_sommerfeld_coefficient_mJ_per_K2_per_mol_of_atoms": 1.59, "density_g_per_cm3": 8.73, "volume_Å3_per_atom": 17.28, "magnetic_order": "ferromagnetic", "kind_of_order_is_decided_in_this_method": false, "net_moment_μB_per_formula_unit": 0.28, "dimensions_of_bonding": 3, "is_polar": false, "nearest_neighbours_Å": {"Pd–As": 2.52, "Zr–As": 2.73}, "neighbours": {"Zr": "5 As (1 at 2.73 and 4 at 2.85 Å), 6 Pd (2 at 2.99 and 4 at 3.11 Å) and 4 Zr at 3.54 Å", "Pd": "4 As (2 at 2.52 and 2 at 2.65 Å), 6 Zr (2 at 2.99 and 4 at 3.11 Å) and 2 Pd at 3.05 Å [PdAs₄ tetrahedron, angles 97 to 115°]", "As1": "6 Pd at 2.65 Å and 3 Zr at 2.73 Å", "As2": "3 Pd at 2.52 Å and 6 Zr at 2.85 Å [AsPd₃Zr₆ tricapped trigonal prism]"}, "lowest_mixture_of_other_formulas": [{"formula": "Zr3Pd4As4", "space_group": "Pm", "share_of_atoms": 0.524, "formation_energy_eV_per_atom": -0.934, "structure_is_from": "OQMD"}, {"formula": "ZrAs", "space_group": "P6_3/mmc", "share_of_atoms": 0.286, "formation_energy_eV_per_atom": -1.332, "structure_is_from": "the Materials Project"}, {"formula": "ZrPd3", "space_group": "P6_3/mmc", "share_of_atoms": 0.191, "formation_energy_eV_per_atom": -0.847, "structure_is_from": "the Materials Project"}], "energy_above_that_mixture_meV_per_atom": 56}, "measured": ["Measured on ZrAsPd (Pmmn): volume 16.72 Å³/atom (diffraction)."], "notes_on_the_results": {"notes": ["Through its 5 As, Zr shares edges with 6 Zr and 6 Pd, and corners with 10 Zr (Zr–As–Zr 120 to 138°) and 6 Pd. Through its 4 As, Pd shares edges with 6 Zr and 2 Pd, and corners with 6 Zr and 10 Pd (Pd–As–Pd 97 to 141°).", "The formation energy is relative to ω-Zr (lower in r²SCAN than its usual form), fcc Pd (ferromagnetic in r²SCAN, unlike the real metal; the moments lower that metal by about 10 meV per Pd atom) and black As (not its usual form).", "Another structure of this formula, one built by analogy with a form of ZrNiAs, in space group Pnma, lies 22 meV per atom below the crystal. That structure has a formation energy of −0.997 eV per atom and 17.2 Å³ per atom, and is listed with 12 atoms in its primitive cell. On its own mesh of k-points, that structure's gap is zero in r²SCAN.", "Another structure of this formula, a measured one (COD 1526314) in space group Pmmn, lies 19 meV per atom below the crystal.", "The magnetic order is undecided, since the lowest states are too close to rank with confidence. DFT often gives a metal weak moments that the real one lacks, so this one's may not be real."]}, "run_times": {"relaxation_and_ground_state": ["r²SCAN single point, 10 runs: from 9 s (9 atoms, 243 k-points, light settings) to 44 s (18 atoms, 135 k-points, spin-polarised, light settings) on 4 vCPUs, summing to 4.1 min.", "r²SCAN single point, 3 runs (18 atoms, spin-polarised, light settings): from 48 s (162 k-points) to 1.8 min (180 k-points) on 16 vCPUs, summing to 3.7 min.", "r²SCAN relaxation (9 atoms, 324 k-points, spin-polarised, 5 steps): 15 s on 16 vCPUs (AMD EPYC).", "r²SCAN single point with band energies (9 atoms, 832 k-points, bands at 144 k-points, spin-polarised): 30 s on 16 vCPUs (AMD EPYC).", "Together these used 87 vCPU-minutes."]}}